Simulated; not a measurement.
{"fragment": "CH2CH2I", "formula": "C2H4I", "face": "Ni(111)", "about": "Part of a network of reactions for the thermal atomic layer deposition of Ni on itself. The slab was cut from the crystal at rev-vdW-DF2's lattice (a = 3.497 Å), and is 6.1 Å thick, with its lowest 50% of atoms held. It's a magnet in rev-vdW-DF2, with up to 0.7 μB on an atom, and the learned potentials that proposed its structures take no spin. In rev-vdW-DF2's tests of this slab with Cl, CO and an adatom, a finer k-mesh than the energies' moved an energy of adsorption by up to 0.01 eV (0.8%), a wider cell (where the site was the same) by 0.007 eV (0.4%), and more held layers by 0.01 eV (0.6%), where the percentages are of those energies' mean size. r²SCAN+rVV10 makes the clean slab a stronger magnet than rev-vdW-DF2 does (0.81 μB an atom against 0.65), and can stand apart on it: counted from CH₄ and H₂, it puts a C atom 0.48 eV higher, against at most 0.13 on the pure metals without spin.", "method": "Plane-wave PAW DFT. rev-vdW-DF2 made the structures and vibrations, from starts that learned potentials proposed, and r²SCAN+rVV10, optB88-vdW and RPBE are single points on those structures. optB88-vdW is close kin to rev-vdW-DF2, so their agreement shows little, and RPBE has no dispersion, so it binds large fragments too weakly. A star marks what is adsorbed. Each fragment is alone in its cell on a clean face, where a film that grows is crowded and rough. Energies are electronic, with no zero-point energy unless they say so. The slab is Ni64, with its lowest 32 atoms held, in a cell of 0.85 nm² by 25 Å, with a dipole correction. Its k-mesh is 2×2 shifted for structures and 3×3 shifted for energies, which are extrapolated from a Gaussian smearing of 0.2 eV. Each energy had a search for lower electronic states. rev-vdW-DF2's also tested for a magnet, and the other methods have spin only where it found one. Free molecules and solids were relaxed in rev-vdW-DF2 too, in cells and meshes of their own, and each method has one cutoff for them and the slab. Atoms count as bonded within 1.22 times the sum of their covalent radii plus 0.1 Å, and hollows of different stacking aren't told apart. Wavenumbers are with the slab held still, so by the reduced mass the stretch of a bond to one of its atoms is too low, by up to about half where that atom is much the lighter.", "search": "The learned potential PET-MAD relaxed 112 starts, which were made by docking it at random sites. It then tried 64 changes to the lowest. Another learned potential relaxed 144 more starts. DFT relaxed 5 of the proposed structures.", "known_errors": ["Against 9 binding energies of H, O and small molecules on Ru, Rh and Ir, derived from measurements, the mean absolute error was 0.33 eV (29% of the mean size) in rev-vdW-DF2, 0.49 (43%) in r²SCAN+rVV10, 0.33 (29%) in optB88-vdW and 0.29 (25%) in RPBE. In rev-vdW-DF2, all of them were too strong. RPBE's error is mostly that of NH₃ and two alkanes, which it binds too weakly or not at all. In rev-vdW-DF2, 7 differences between them of over 0.2 eV (0.61 on average) were 25% off, and 100% had the right sign. So rev-vdW-DF2 missed our pass mark (0.2 eV and 25%, with differences under 50% off and 85% right in sign). Trends between faces are barely tested. No measured case had a halogen, a precursor or a large ligand, or was on Mo or a compound.", "A random 75 early fragments were searched again, about three times as hard and from another seed. In rev-vdW-DF2 that found a state over 0.1 eV lower (3% of a mean formation energy) in 6 of them, by at most 0.8 eV. The larger ones among them had had about 50 to 65 starts on PET-MAD, where later ones have 112."], "first_starts_that_became_something_else_on_PET-MAD": {"C2H4* + I*": 77}, "formation_energy_eV": {"reaction": "2 CH4(g) + HI(g) → CH2CH2I* + 2.5 H2(g)", "rev-vdW-DF2": 1.42, "r²SCAN+rVV10": 1.46, "optB88-vdW": 1.41, "RPBE": 2.51, "range": "1.10 eV, 65% of their mean size (0.05 eV without RPBE)", "signs": "agree"}, "in_rev-vdW-DF2": {"bonded": "C to 3 Ni", "bonds_to_the_slab_Å": {"C1–Ni(s)": [2.1, 2.15, 2.16]}, "own_bonds_Å": {"C1–H2": 1.14, "C1–H3": 1.14, "C1–C4": 1.51, "C4–H5": 1.09, "C4–H6": 1.09, "C4–I7": 2.24}, "bader_charge_e": -0.3, "bader_charges_e": {"C1": -0.31, "H2": 0.02, "H3": 0.02, "C4": -0.1, "H5": 0.06, "H6": 0.06, "I7": -0.04}, "work_function_eV": {"clean": 5.33, "with_it": 5.48}, "d_band_centre_of_the_bonded_atoms_when_clean_eV": -1.46, "moment_of_the_cell_μB": {"clean": 41.45, "with_it": 40.89}, "largest_move_of_a_slab_atom_Å": 0.06, "wavenumbers_cm-1": "15 24 82 88 152 254 365 438 600 774 961 1043 1081 1199 1236 1255 1397 2548 2581 3000 3072", "poses_and_their_eV_above_it_on_the_structures_mesh": [["C to 3 Ni", 0.0], ["C to 2 Ni", 0.05], ["C to 1 Ni", 0.09]], "structure_Å": "C1 0.00 0.00 1.64; H2 0.90 0.65 1.89; H3 -0.88 0.68 1.87; C4 -0.03 -1.14 2.63; H5 0.85 -1.78 2.61; H6 -0.96 -1.73 2.60; I7 -0.02 -0.31 4.70; Ni(s) 0.01 -1.39 0.06; Ni(s) -1.25 0.74 0.05; Ni(s) 1.28 0.73 0.05"}, "doubts": ["Some of these results are doubtful; see the notes after them."], "notes_on_the_results": {"doubts": ["In DFT 2 of its 5 starts didn't stay whole, and the lowest of those became C2H4* + I*, so this minimum may be a high and short-lived one, whose energy is no guide to how strongly the face binds it."]}, "run_times": ["a search for a fragment's poses with the learned potential PET-MAD (71 atoms): 625 s on 16 vCPUs (Intel Xeon).", "relaxations with a learned potential, and not DFT (71 atoms): 20 s on one shared H100.", "rev-vdW-DF2 relaxation of a slab, 6 runs (64 to 71 atoms): 78 to 670 s each on 16 vCPUs (AMD EPYC, Intel Xeon).", "rev-vdW-DF2 single point on a slab, with a search for lower electronic states, 4 runs (64 to 71 atoms): 123 to 237 s each on 16 vCPUs (AMD EPYC, Intel Xeon).", "r²SCAN+rVV10 single point on a slab, with a search for lower electronic states, 2 runs (64 to 71 atoms): 859 to 1,001 s each on 16 vCPUs (AMD EPYC, Intel Xeon).", "optB88-vdW single point on a slab, with a search for lower electronic states, 2 runs (64 to 71 atoms): 463 to 637 s each on 16 vCPUs (Intel Xeon).", "RPBE single point on a slab, with a search for lower electronic states, 2 runs (64 to 71 atoms): 187 to 229 s each on 16 vCPUs (Intel Xeon).", "rev-vdW-DF2 force constants of an adsorbate by finite differences in the DFT code, 2 runs (71 atoms): 472 to 550 s each on 16 vCPUs (AMD EPYC)."]}